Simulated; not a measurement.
{"formula": "Sr2(SO3)(SO4)", "space_group": "Cm", "property": "dielectric response", "method": {"name": "r²SCAN perturbation theory, at 0 K", "program": "dft", "known_error": "In our tests against measurements, in r²SCAN, electronic permittivities of main-group and closed-shell compounds were typically 4% too high (65 crystals), and static ones under 20 were 4% off (85, mostly measured at room temperature)."}, "notes": ["The indices and the reflectance, at normal incidence, hold well below the gap and above the vibrations, and the polarisability is by Clausius and Mossotti's relation. A single permittivity is a mean over directions, and the single index and the reflectance follow from the mean electronic permittivity. The principal indices are listed lowest first, and the birefringence is their spread.", "Tensors have x along a and y in the plane of a and b, and a Born tensor is that of the atom at its site's listed position, with a row for each direction of the field. An element's sites are numbered in the structure's order.", "The listed frequencies are harmonic, at Γ and transverse, with each degenerate set given once. Stability away from Γ wasn't calculated.", "The static permittivity is for a cell that keeps its shape, so it leaves out any part from a piezoelectric strain.", "The remaining notes are on the crystal's structure and ground state.", "The gap in r²SCAN is typically 20 to 30% too narrow, by our tests."], "values": {"static_permittivity": 6.76, "electronic_permittivity": 2.63, "ionic_permittivity": 4.13, "refractive_index": 1.62, "principal_refractive_indices": [1.578, 1.64, 1.642], "birefringence": 0.064, "reflectance_below_the_gap": 0.056, "electronic_polarisability_Å3_per_formula_unit": 13.8, "static_permittivity_tensor": [[5.75, 0, -0.13], [0, 6.43, 0], [-0.13, 0, 8.09]], "electronic_permittivity_tensor": [[2.53, 0, 0.08], [0, 2.7, 0], [0.08, 0, 2.65]], "born_charges_e": [{"site": "Sr", "mean": 2.55, "tensor": [[2.52, 0.04, 0.12], [0.11, 2.64, 0], [0.17, 0.03, 2.49]]}, {"site": "S1", "mean": 3.49, "tensor": [[3.28, 0, 0.3], [0, 3.57, 0], [0.27, 0, 3.63]]}, {"site": "S2", "mean": 2.28, "tensor": [[1.27, 0, -0.11], [0, 2.72, 0], [-0.14, 0, 2.86]]}, {"site": "O1", "mean": -1.56, "tensor": [[-0.97, 0, -0.25], [0, -1.22, 0], [-0.24, 0, -2.49]]}, {"site": "O2", "mean": -1.48, "tensor": [[-1.92, 0, -0.52], [0, -1.31, 0], [-0.48, 0, -1.22]]}, {"site": "O3", "mean": -1.64, "tensor": [[-0.95, 0, -0.28], [0, -1.21, 0], [-0.78, 0, -2.77]]}, {"site": "O4", "mean": -1.52, "tensor": [[-1.45, 0.42, 0.17], [0.38, -1.88, -0.5], [0.13, -0.45, -1.24]]}, {"site": "O5", "mean": -1.57, "tensor": [[-1.42, 0.32, 0.13], [0.78, -2.04, -0.62], [0.38, -0.63, -1.25]]}], "infrared_active_frequencies_cm-1": [70, 104, 112, 118, 128, 141, 152, 158, 181, 196, 203, 209, 218, 224, 243, 434, 454, 487, 517, 588, 603, 623, 644, 935, 945, 982, 987, 1091, 1119, 1123], "permittivity_that_each_adds": [0.03, 0.47, 0.02, 0.01, 0.63, 0.05, 0.49, 0.23, 0.91, 0.26, 0.02, 0.03, 0.2, 0.08, 0.15, 0.0, 0.01, 0.0, 0.01, 0.03, 0.04, 0.0, 0.03, 0.08, 0.1, 0.05, 0.0, 0.06, 0.06, 0.07], "other_optical_frequencies_cm-1": [], "highest_polar_longitudinal_frequency_cm-1": 1182}, "structure": {"cell": {"a": 8.354, "b": 8.654, "c": 4.893, "beta": 111.24}, "sites": [["Sr", "4b", 0, 0.2286, 0], ["S", "2a", 0.2499, 0, 0.6167], ["S", "2a", 0.7433, 0, 0.3843], ["O", "2a", 0.1758, 0, 0.2929], ["O", "2a", 0.4406, 0, 0.7246], ["O", "2a", 0.8534, 0, 0.7093], ["O", "4b", 0.1959, 0.1425, 0.728], ["O", "4b", 0.3, 0.3567, 0.2588]], "relaxed_in": "r²SCAN", "starting_structure": "a calculated one from the Alexandria database"}, "ground_state": {"method": "r²SCAN", "program": "dft", "energy_above_hull_meV_per_atom": 89, "magnetic_order": "none"}, "notes_on_the_results": {"notes": ["Of the 4.13 that the ions add to the mean permittivity, 0.91 comes from the vibration at 181 cm⁻¹ (kinetic energy 47% Sr, 39% O and 14% S), 0.63 from that at 128 cm⁻¹ (71% O and 22% Sr) and 0.49 from that at 152 cm⁻¹ (67% O and 25% Sr). The lowest vibration that adds 0.1 or more is at 104 cm⁻¹ (81% O and 13% Sr), and adds 0.47. The polar vibrations' mean frequency, weighted by what each adds and taken over inverse squares, is 160 cm⁻¹.", "The lowest optical vibration's kinetic energy is 86% Sr and 13% O, and the highest one's 55% O and 45% S."]}, "run_times": {"this_property": ["r²SCAN DFPT Γ-point phonons, permittivity and Born charges with their ground state (11 atoms, 60 k-points, further k-points of its own for the field's response): 26 s on 16 vCPUs (Intel Xeon)."]}}